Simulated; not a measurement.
{"formula": "C11H15BINO4", "space_group": "P2_1", "property": "orbital make-up of the electronic states", "method": {"name": "r²SCAN+rVV10, with Löwdin's projections of the states", "program": "our DFT code", "known_error": "In our tests on 61 crystals, our DFT code and VASP agreed within 0.05 eV on a centre and 1 point on a share nine times in ten, but another choice of orbitals often changes a share by 10 to 60% of itself, and typically moves a centre by 0.1 eV, or by 0.3 for an early metal's d and 0.7 for a metal's p."}, "notes": ["Our DFT code projects the states on free atoms' orbitals, made orthogonal by Löwdin's method, and our own script averages over energy, so counts and shares are approximate.", "A shell's centre is the mean energy of the middle 80% of its filled states, over all its element's atoms, and its marks are the means around their 10% and 90% points. Its count includes its share of the bonds, so a formally empty shell has one too.", "Energies are from the valence-band top, and states are counted down to −12 eV. A shell may have gaps between its marks, so its centre is a mean and needn't be a level. Weight in a distant band can pull a mark far out, and the centre too.", "The shares of the highest filled and the lowest empty state are means over any states that are degenerate with them. Those within 0.3 eV can differ, since a flatter band nearby can outweigh that state.", "The rest of the states lies in shells that aren't named, such as most elements' outer s, or in no orbital, as between the atoms.", "These states are calculated without spin–orbit coupling, which would split I 5p.", "The remaining notes are on the crystal's structure and ground state.", "In a crystal of molecules, the gap in r²SCAN+rVV10 was typically 35 to 45% narrower than by G₀W₀ in our tests."], "caution": "Some of these results are doubtful; see the notes after them.", "structure": {"cell": {"a": 6.433, "b": 7.425, "c": 13.503, "beta": 98.89}, "sites": [["C", "2a", 0.0189, 0, 0.1302], ["C", "2a", -0.0071, 0.1221, 0.2193], ["C", "2a", 0.0228, 0.1156, 0.7322], ["C", "2a", 0.0774, 0.744, 0.4306], ["C", "2a", 0.1316, 0.6491, 0.3495], ["C", "2a", 0.1263, 0.3056, 0.569], ["C", "2a", 0.1539, 0.5278, 0.9585], ["C", "2a", 0.2187, 0.1729, 0.2626], ["C", "2a", 0.2291, 0.1777, 0.7357], ["C", "2a", 0.2768, 0.2729, 0.6526], ["C", "2a", 0.3189, 0.2014, 0.169], ["H", "2a", -0.0185, 0.0436, 0.7964], ["H", "2a", 0.024, 0.8589, 0.1517], ["H", "2a", 0.0897, 0.5523, 0.7276], ["H", "2a", 0.097, 0.7427, 0.807], ["H", "2a", 0.167, 0.3789, 0.5054], ["H", "2a", 0.2142, 0.0783, 0.0277], ["H", "2a", 0.2921, 0.6051, 0.3494], ["H", "2a", 0.227, 0.293, 0.3095], ["H", "2a", 0.2644, 0.3261, 0.1308], ["H", "2a", 0.2925, 0.663, 0.1166], ["H", "2a", 0.3301, 0.9383, 0.1174], ["H", "2a", 0.2962, 0.0625, 0.3076], ["H", "2a", 0.4354, 0.3228, 0.6527], ["H", "2a", 0.49, 0.1958, 0.1788], ["H", "2a", 0.4801, 0.0022, 0.9547], ["B", "2a", 0.4018, 0.1381, 0.8283], ["O", "2a", 0.1039, 0.6095, 0.0332], ["O", "2a", 0.3325, 0.4695, 0.9488], ["O", "2a", 0.4023, 0.7107, 0.1715], ["O", "2a", 0.357, 0.0234, 0.9013], ["N", "2a", 0.2311, 0.0479, 0.1031], ["I", "2a", 0.3115, 0.7983, 0.5537]], "relaxed_in": "r²SCAN+rVV10", "starting_structure": "a measured one from the Crystallography Open Database"}, "values": {"filled_shells": {"C 2p": {"electrons_per_atom": 2.8, "centre_eV": -4.76, "lower_mark_eV": -9.3, "upper_mark_eV": -1.3}, "H 1s": {"electrons_per_atom": 0.6, "centre_eV": -5.84, "lower_mark_eV": -10.0, "upper_mark_eV": -2.8}, "B 2p": {"electrons_per_atom": 1.3, "centre_eV": -4.68, "lower_mark_eV": -8.2, "upper_mark_eV": -2.3}, "O 2p": {"electrons_per_atom": 4.8, "centre_eV": -3.5, "lower_mark_eV": -7.6, "upper_mark_eV": -0.9}, "N 2p": {"electrons_per_atom": 3.6, "centre_eV": -7.38, "lower_mark_eV": -10.0, "upper_mark_eV": -4.1}, "I 5p": {"electrons_per_atom": 5.0, "centre_eV": -1.33, "lower_mark_eV": -4.2, "upper_mark_eV": -0.2}}, "shares_within_0.3_eV_of_the_valence_band_top_percent": {"I 5p": 51, "C 2p": 44, "O 2p": 3, "the rest": 1}, "shares_within_0.3_eV_of_the_conduction_band_bottom_percent": {"C 2p": 59, "I 5p": 13, "B 2p": 7, "H 1s": 3, "O 2p": 3, "the rest": 15}, "shares_of_the_highest_filled_state_percent": {"I 5p": 60, "C 2p": 38, "O 2p": 1, "the rest": 1}, "shares_of_the_lowest_empty_state_percent": {"C 2p": 60, "I 5p": 12, "B 2p": 6, "H 1s": 4, "O 2p": 3, "the rest": 15}}, "ground_state": {"method": "r²SCAN+rVV10", "program": "our DFT code", "energy_above_hull_meV_per_atom": 186, "magnetic_order": "none"}, "notes_on_the_results": {"notes": ["What a shell has below the lowest energy that is counted, as in the 2s bands of N, O and F, is left out, so its count can be short. That limit may run through a band here, so the marks and centres of H 1s may depend on it.", "The remaining notes are on the crystal's structure and ground state.", "Its volume ends 7% smaller than in the measured structure from which it began. The calculation leaves out thermal and zero-point expansion."]}, "run_times": {"this_property": ["Our DFT code, r²SCAN+rVV10 single point with density of states (66 atoms, 48 k-points, 360-point k-mesh for the density of states): 6.7 min on 16 vCPUs (Intel Xeon)."]}}